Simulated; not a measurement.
{"formula": "Ca2SnGeN4", "space_group": "Pmn2_1", "property": "Raman spectrum", "method": {"name": "harmonic modes at Γ, from force constants, Born charges and Raman tensors by perturbation theory in r²SCAN, with Placzek's formula for a powder's areas at 532 nm and 300 K, off resonance", "program": "The DFT code, with our own scripts for the modes, their symmetries and their areas", "known_error": "In our tests on 40 insulators, half of 110 measured Raman lines were met within 1.4%, and nine in ten within 7%; the line of largest area was the one that is measured strongest in 8 of 10 crystals (whose spectra we took from memory), and no efficiency was set against a measured one."}, "notes": ["Strongest means of largest area. Widths aren't calculated, and a narrow line may stand taller.", "Only a few kinds of bond are examined in naming a mode's motion, so it may also stretch others.", "Stability away from Γ wasn't calculated.", "The values leave out spin–orbit coupling.", "The remaining notes are on the crystal's structure and ground state.", "The gap in r²SCAN is typically 20 to 30% too narrow, by our tests."], "caution": "Some of these results are doubtful; see the notes after them.", "structure": {"cell": {"a": 6.753, "b": 6.608, "c": 5.441}, "sites": [["Ca", "4b", 0.2484, 0.1703, 0], ["Sn", "2a", 0, 0.3564, 0.4799], ["Ge", "2a", 0, 0.6546, 0.9745], ["N", "2a", 0, 0.3951, 0.1025], ["N", "2a", 0, 0.6341, 0.6358], ["N", "4b", 0.234, 0.8088, 0.053]], "relaxed_in": "r²SCAN", "starting_structure": "a calculated one from the Alexandria database"}, "values": {"lines_allowed_by_symmetry": 45, "strongest_line_cm-1": 300, "strongest_line_percent_of_area": 14, "strongest_line_efficiency_1e-9_per_cm_per_sr": 240, "total_efficiency_1e-9_per_cm_per_sr": 1700, "lines": [{"frequency_cm-1": 81, "symmetry": "A2", "area_percent_of_strongest": 98, "kinetic_energy_and_motion": "Sn 43%, Ca 24%, Ge 17%"}, {"frequency_cm-1": 121, "symmetry": "A1", "area_percent_of_strongest": 48, "kinetic_energy_and_motion": "Sn 75%"}, {"frequency_cm-1": 129, "symmetry": "A2", "area_percent_of_strongest": 2, "kinetic_energy_and_motion": "Ca 54%, Sn 23%, N 17%"}, {"frequency_cm-1": 137, "symmetry": "B2", "area_percent_of_strongest": 1, "kinetic_energy_and_motion": "Sn 72%, Ge 15%"}, {"frequency_cm-1": 152, "symmetry": "A2", "area_percent_of_strongest": "<1", "kinetic_energy_and_motion": "Ca 94%"}, {"frequency_cm-1": 156, "symmetry": "B1", "area_percent_of_strongest": 2, "kinetic_energy_and_motion": "Ca 54%, Sn 30%"}, {"frequency_cm-1": 157, "symmetry": "A1", "area_percent_of_strongest": 1, "kinetic_energy_and_motion": "Ge 51%, Ca 29%, N 19%"}, {"frequency_cm-1": 185, "symmetry": "B1", "area_percent_of_strongest": "<1", "kinetic_energy_and_motion": "Ca 88%"}, {"frequency_cm-1": 187, "symmetry": "B2", "area_percent_of_strongest": 2, "kinetic_energy_and_motion": "Ca 45%, Ge 38%"}, {"frequency_cm-1": 201, "symmetry": "A1", "area_percent_of_strongest": 5, "kinetic_energy_and_motion": "Ca 59%, Sn 34%"}, {"frequency_cm-1": 211, "symmetry": "B2", "area_percent_of_strongest": 1, "kinetic_energy_and_motion": "Sn 49%, Ge 25%, Ca 19%"}, {"frequency_cm-1": 212, "symmetry": "B1", "area_percent_of_strongest": "<1", "kinetic_energy_and_motion": "Ca 90%"}, {"frequency_cm-1": 213, "symmetry": "A2", "area_percent_of_strongest": 3, "kinetic_energy_and_motion": "Ca 43%, Ge 33%"}, {"frequency_cm-1": 233, "symmetry": "A1", "area_percent_of_strongest": 5, "kinetic_energy_and_motion": "Ge 44%, Ca 27%, Sn 19%"}, {"frequency_cm-1": 256, "symmetry": "B2", "area_percent_of_strongest": "<1", "kinetic_energy_and_motion": "Ca 46%, Ge 31%"}, {"frequency_cm-1": 260, "symmetry": "A2", "area_percent_of_strongest": "<1", "kinetic_energy_and_motion": "Ca 50%, Ge 31%"}, {"frequency_cm-1": 267, "symmetry": "B1", "area_percent_of_strongest": "<1", "kinetic_energy_and_motion": "Ge 58%, Sn 27%"}, {"frequency_cm-1": 290, "symmetry": "B2", "area_percent_of_strongest": "<1", "kinetic_energy_and_motion": "Ca 80%"}, {"frequency_cm-1": 300, "symmetry": "A1", "area_percent_of_strongest": 100, "kinetic_energy_and_motion": "Ca 55%, Sn 17%, N 16%"}, {"frequency_cm-1": 306, "symmetry": "B2", "area_percent_of_strongest": 33, "kinetic_energy_and_motion": "Ca 66%, Ge 16%"}, {"frequency_cm-1": 308, "symmetry": "A1", "area_percent_of_strongest": 40, "kinetic_energy_and_motion": "Ca 72%, Ge 17%"}, {"frequency_cm-1": 332, "symmetry": "A2", "area_percent_of_strongest": 4, "kinetic_energy_and_motion": "N 92%"}, {"frequency_cm-1": 341, "symmetry": "B1", "area_percent_of_strongest": 3, "kinetic_energy_and_motion": "N 100%"}, {"frequency_cm-1": 349, "symmetry": "A1", "area_percent_of_strongest": 22, "kinetic_energy_and_motion": "N 66%, Ge 19%"}, {"frequency_cm-1": 375, "symmetry": "B2", "area_percent_of_strongest": 3, "kinetic_energy_and_motion": "N 74%, Ge 16%"}, {"frequency_cm-1": 408, "symmetry": "A2", "area_percent_of_strongest": 21, "kinetic_energy_and_motion": "N 79%, Ca 19%"}, {"frequency_cm-1": 413, "symmetry": "B1", "area_percent_of_strongest": 2, "kinetic_energy_and_motion": "N 81%, Ca 17%"}, {"frequency_cm-1": 459, "symmetry": "A2", "area_percent_of_strongest": 79, "kinetic_energy_and_motion": "N 92%"}, {"frequency_cm-1": 465, "symmetry": "B1", "area_percent_of_strongest": 8, "kinetic_energy_and_motion": "N 90%"}, {"frequency_cm-1": 479, "symmetry": "B1", "area_percent_of_strongest": 5, "kinetic_energy_and_motion": "N 89%"}, {"frequency_cm-1": 494, "symmetry": "B2", "area_percent_of_strongest": 6, "kinetic_energy_and_motion": "N 89%"}, {"frequency_cm-1": 499, "symmetry": "A1", "area_percent_of_strongest": 38, "kinetic_energy_and_motion": "N 84%"}, {"frequency_cm-1": 511, "symmetry": "B2", "area_percent_of_strongest": 9, "kinetic_energy_and_motion": "N 88%"}, {"frequency_cm-1": 512, "symmetry": "A2", "area_percent_of_strongest": 26, "kinetic_energy_and_motion": "N 86%"}, {"frequency_cm-1": 520, "symmetry": "A1", "area_percent_of_strongest": 63, "kinetic_energy_and_motion": "N 93%"}, {"frequency_cm-1": 523, "symmetry": "B1", "area_percent_of_strongest": 9, "kinetic_energy_and_motion": "N 95%; stretches Ge–N"}, {"frequency_cm-1": 534, "symmetry": "A2", "area_percent_of_strongest": 5, "kinetic_energy_and_motion": "N 96%; stretches Ge–N"}, {"frequency_cm-1": 580, "symmetry": "A1", "area_percent_of_strongest": 6, "kinetic_energy_and_motion": "N 93%; stretches Ge–N"}, {"frequency_cm-1": 599, "symmetry": "A1", "area_percent_of_strongest": 19, "kinetic_energy_and_motion": "N 91%"}, {"frequency_cm-1": 606, "symmetry": "B2", "area_percent_of_strongest": "<1", "kinetic_energy_and_motion": "N 94%; stretches Ge–N"}, {"frequency_cm-1": 620, "symmetry": "B2", "area_percent_of_strongest": 4, "kinetic_energy_and_motion": "N 90%"}, {"frequency_cm-1": 707, "symmetry": "B2", "area_percent_of_strongest": 4, "kinetic_energy_and_motion": "N 92%; stretches Ge–N"}, {"frequency_cm-1": 713, "symmetry": "A1", "area_percent_of_strongest": 21, "kinetic_energy_and_motion": "N 94%; stretches Ge–N"}, {"frequency_cm-1": 737, "symmetry": "A1", "area_percent_of_strongest": 7, "kinetic_energy_and_motion": "N 97%; stretches Ge–N"}, {"frequency_cm-1": 761, "symmetry": "B2", "area_percent_of_strongest": 4, "kinetic_energy_and_motion": "N 95%; stretches Ge–N"}], "optical_modes_by_where_symmetry_allows_them": {"Raman": "10A2", "Raman and infrared": "13A1 + 9B1 + 13B2"}, "mean_electronic_permittivity": 5.54}, "ground_state": {"method": "r²SCAN", "program": "dft", "energy_above_hull_meV_per_atom": 96, "magnetic_order": "none"}, "notes_on_the_results": {"notes": ["The line at 81 cm⁻¹ is 98% as strong as the strongest, so a small error could make them change places.", "In the vibration at 300 cm⁻¹, with the largest move of an atom taken as 0.1 Å, the first-order changes of length include −0.01 to +0.03 Å for Ge–N (1.85 to 1.93 Å long, and changing most at 1.85), 0.00 to +0.07 Å for Sn–N (2.02 to 2.14 Å long, and changing most at 2.02) and −0.10 to +0.07 Å for Ca–N (2.26 to 2.44 Å long, and changing most at 2.44).", "For the three strongest lines, the sites with at least 15% of the kinetic energy are: Ca (55%) and Sn (17%) in the A1 line at 300 cm⁻¹; Sn (43%), Ca (24%) and Ge (17%) in the A2 line at 81 cm⁻¹; N3 (87%) in the A2 line at 459 cm⁻¹. An element's sites are numbered in the structure's order.", "With a least direct gap of only 1.32 eV in r²SCAN, the Raman strengths are rough, and in our test a gap of 1.2 eV gave ZnO the wrong strongest line. They grow fast as a gap narrows, so any error in the gap shows in them, and a laser of 2.33 eV that is near the real gap, or above it, gives other strengths, by resonance.", "Polar modes are given at their transverse frequencies, with only the Raman area that is scattered within about 15 cm⁻¹ of those. Their longitudinal and oblique waves scatter at other frequencies, up to 793 cm⁻¹, and are left out of the lines, the total and the shares.", "The remaining notes are on the crystal's structure and ground state.", "In a separate calculation of its elastic constants at 0 K, a strain lowered the structure's energy, so it came out mechanically unstable. These values are for it undistorted."]}, "run_times": {"this_property": ["r²SCAN DFPT Γ-point phonons, permittivity and Born charges with their ground state (16 atoms, 96 k-points, further k-points of its own for the field's response): 2.0 min on 16 vCPUs (Intel Xeon).", "r²SCAN DFPT Raman tensors and χ⁽²⁾ with their ground state (16 atoms, 80 k-points, 441-point k-mesh for the density and further k-points of its own for the field's response): 6.9 min on 16 vCPUs (Intel Xeon).", "Together these used 2.4 vCPU-hours."]}}